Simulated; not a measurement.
{"film": "Mo", "face": "Mo(111)", "precursor": "MoOCl4", "co_reactants": ["HCOOH"], "about": "A calculated cycle of thermal atomic layer deposition (ALD), in growth on one face of the film itself, so it says nothing of nucleation on another material. Its values are calculated, and use a measurement only where they say so. The precursor and the process may never have been tried, and volatility wasn't calculated. * marks an adsorbed species, (g) a gas and (s) a solid. Formulas show which atoms are joined, and no multiple bonds.", "caveat": "In rev-vdW-DF2's tests of this slab with Cl, CO and an adatom, a finer k-mesh than the energies' moved an energy of adsorption by up to 0.03 eV (1.5%), a wider cell (where the site was the same) by 0.010 eV (0.6%), and more held layers by 0.06 eV (3.7%), where the percentages are of those energies' mean size.", "series": ["Thermal ALD on Mo(111) with HCOOH, in which the metal's precursor changes", "Thermal ALD on Mo(111) from MoOCl4, in which the co-reactant changes", "Thermal ALD from MoOCl4 and HCOOH, in which the film or its face changes"], "conditions": "MoOCl4 at 10 Pa for 2 s, then HCOOH at 100 Pa for 10 s, each followed by 5 s in vacuum.", "method": {"slab": "The slab was cut from the crystal at rev-vdW-DF2's lattice (a = 3.149 Å), and is 9.7 Å thick, with its lowest 50% of atoms held. In rev-vdW-DF2 its surface energy is 8% above that of the lowest face that was tried, (110).", "dft": "Plane-wave PAW DFT in our DFT code. Each adsorbed fragment and each step was calculated alone on a slab about 11 to 14 Å wide. Learned potentials proposed poses and paths, and rev-vdW-DF2 gave the structures and the adsorbates' harmonic vibrations. r²SCAN+rVV10, optB88-vdW and RPBE are single points on those. optB88-vdW is close kin to rev-vdW-DF2, so their agreement shows little. RPBE has no dispersion, and can leave a molecule unbound on those structures, which acts as a false barrier to its landing, so its kinetics means little for bulky precursors.", "network": "The steps were listed by rule: the loss of each ligand, the scissions of small fragments, chosen transfers of H and of ligands, and the ways to volatile products. A step outside that list may be faster. A metal complex or silane that any of our cycles doses is taken only in the pose in which it lands, even where a step makes it on the face. Some have a form that is lower by 0.2 to about 2 eV, so such a step can be far too slow. No step here joins C* to C2*, which can matter. ", "rates": "Harmonic transition-state theory, on the adsorbates' own modes less a saddle's lowest, with those under 50 cm⁻¹ raised to that, and ideal gases with their full entropy. There's no tunnelling, and equivalent paths count once. Diffusion and a molecule's landing in its adsorbed state are assumed to have no barrier. An atom joins or leaves a solid, with no barrier, as a bare adatom. On a flat face a lone one usually lies well above the solid, so the last ligand may leave more easily at a real step or island. A metal atom can also do so with one of the face's O, as at a kink, and in a further run with one halogen. Either can give etching, which may or may not be real. Where DFT's layers of a compound film's own elements, or of Al or Zn, gather into islands, atoms also pass straight between those and the solids, which can speed etching as well as growth, though a step's values are a lone adatom's. Other atoms first have to leave theirs.", "simulation": "Our own mean-field rate equations, with 15 sites a nm² and nothing fitted to measurements, ran from the clean face for up to 100 cycles. Residues can go on building up for thousands, so even a growth that isn't marked as still changing may later fall, or stop. By-products never return, one with a metal, Si or B but no C or H leaves no faster than its vapour pressure in that functional allows (where it isn't also a reactant, and the calculated solids and 100 Pa of O2 can make it up; RPBE's is often many powers of ten above the others', and can give false etching), and the face keeps its structure. In a cycle, residues stay on top and block the face, and a solid that their chemical potentials favour is only noted. The precursor was also run by itself, on the steps that all its cycles on this face share, and once more with its metal's carbides, nitrides, oxides and phosphides free to grow and one atomic layer of the film within reach. Any carbon of its own can also become graphite, with no barrier, in a third such run, and in no other. In those three its own O, and its N except on a nitride, are crowded as its other fragments are. No other solid has a surface of its own, so the model can miss the growth of an oxide that ends a real window. The cycles ended sooner only where they repeated exactly, or were very slow to integrate. Any others are marked as still changing if their deposit varied by over 5% plus 0.005 atoms a nm² in the last 30, unless they swing. A swing's mean can depend on the time steps. Bare foreign adatoms that are under 1e-20 a site name no solid, unless the face also holds islands of them, or bare carbon chains.", "crowding": "A fragment's binding weakens as in DFT's layers of it, or of one with the same two or more atoms other than H, and steeply beyond the densest, which a small cell can make too sharp for a large ligand. Any other, and NH3, is raised by the layer's spreading pressure times its van der Waals footprint, and if it's volatile by at most its binding. Any attraction in DFT's layers is left out, unless single atoms gather into islands. A gas with a calculated vapour pressure counts as volatile above 1e-4 Pa, a sharp switch that can itself start or stop the growth. Only this cycle's own layers lend their curves, so another cycle on this face may crowd the same fragment differently. A molecule that may lie on top of the layer takes almost no room, so one that evaporates slowly can pile up past a layer. A metal complex's saddle is raised as its reactants are, and any other by the mean of its two sides. There are no hydrogen bonds between unlike species, so NH3 and H2O are hindered too much. In 5678 of our rev-vdW-DF2 calculations of a fragment or a saddle in a layer of another, made after this rule was chosen, the mean rise was 0.52 eV, and 0.80 eV by this rule, whose mean error was 0.50 eV (77% of the rises' mean size). 40% of those layers were of O, CO, Cl or F, and 75% on pure metals. A full layer can jam, since a step's products need their whole size in it, which can give a false lack of growth. Growth can be very sensitive to those sizes: making one residue 7% smaller cut one cycle's a hundredfold, and giving fragments that differ only in H their own sizes, in place of one, moved some onsets by over 200 K, in several functionals alike. The model also assumes that H crowds only H, that bare metal atoms crowd only each other, that a co-reactant's own O, N, halogen, Si, B, Al or Zn species crowd only each other (but for O beside a halide or oxide precursor), and that all the rest crowd each other. In DFT's layers those groups do crowd each other. The assumption stands in for a real layer's defects and for reactions on top of it, so the groups' amounts can add up to more than a real face holds. One further run has a single group. MoO and MoOH take MoO2's curve, scaled by their footprints."}, "checks_against_measurements": ["This model missed our pass mark against published processes (70% of each outcome right, and temperatures within 50 K, better than guessing their median and 75% in order). So did an earlier version, whose cases guided its changes. It ran at its own doses, on flat faces, and is fitted to no case, but wasn't built blind to any. Growth counted, self-limited or not, at any temperature that the paper tried, unless one foreign solid stayed favoured. The figures are rev-vdW-DF2's. Its new cases are too few for a pass. Of 6 processes that grew the metal, it grew it in 3, but all of those are just old cases with one more dose. In 6 that grew an oxide or a nitride, it grew no metal, but nothing else either. For 7 precursors, its temperatures of decomposition were a mean 219 K from the published ones (42% of the absolute temperature; +162 K with its sign), or 120 K (23%; +40 K) if their carbon can become graphite, against 85 K for guessing their median. Many of the published ones are only upper bounds, and one is disputed. On the old cases, which are no test of the changes, it grew the metal in 19 of the 24 that did (RPBE in 4, and rev-vdW-DF2 in 2 if every adsorbate crowds every other), and wrongly in 3 of the 11 that didn't. It was off by 78 K (16%; +58 K) in 18 lowest reported temperatures of growth, against 47 K for guessing, and by 267 K (50%; +255 K) in 8 of decomposition, or 126 K (24%; +37 K) with graphite, against 86 K. Temperatures outside 50 to 650 °C count as those ends, and without graphite 9 of the 15 precursors didn't decompose below 650 °C. Most of the processes that grew the metal burn the ligands of Ru, Rh or Ir, and none confirms the model's growth from a chloride, or of a silicide or an aluminide.", "The model also missed our pass mark on published processes for Co, Cu, Ni, Pt, W and four nitrides, with no silicide or aluminide among them. They were listed beforehand, but the model was then changed after runs on closely related cycles, and a few weren't calculated. In rev-vdW-DF2 it grew the metal in 13 of 15 that did (7 if every adsorbate crowds every other, and 4 in RPBE), though two of those were only a Cu precursor's own decomposition. The count stayed at 13 until more of nitrogen's steps were added, which made it 14, but that came after these results had been seen, so the gain is no test. It grew the metal in just 2 of 12 more that had been set aside as poorer tests. It grew a conducting nitride in 2 of 10 that did, and only from 450 °C. Of 28 that gave an oxide, another nitride or nothing, it wrongly grew the conductor in 11 (4 with that crowding), and nothing in 14. With O₂ or O₃ as the only co-reactant, all 12 processes of Co, Cu, Ni and W really gave oxides, but it gave the metal in 7. It was off by a mean 122 K (23% of the absolute temperature; +89 K with its sign) in 11 lowest reported temperatures of growth, most of all on the nitrides, against 79 K for guessing their median. In 11 temperatures of decomposition, many only bounds and none on Cu or Ni, it was off by 264 K (51%; +264 K), or 135 K (26%; +84 K) with graphite, against 66 K. Those figures count as 650 °C the 2 that didn't grow below that, and the 7 that didn't decompose (1 with graphite).", "Against the tabulated enthalpies of 26 whole reactions of 12 precursors (halides, carbonyls and RuO₄), for each molecule of precursor, the mean absolute error was 1.57 eV (47% of the mean size) in rev-vdW-DF2, 1.59 (47%) in r²SCAN+rVV10, 1.94 (57%) in optB88-vdW and 1.76 (52%) in RPBE. Every one was too far uphill in every method, so the methods' spread doesn't show this error. VASP repeated three of them in all but RPBE, and was a further 0.05 to 0.36 eV uphill (2% to 13% of the error). In rev-vdW-DF2, 93 differences between them of over 0.3 eV (5.1 on average) were 15% off, and 95% had the right sign. So rev-vdW-DF2 missed our pass mark (0.5 eV and 15%). For 3 that burn two precursors' ligands, the mean absolute error was 5.53 eV (8.9% of the mean size) in rev-vdW-DF2, 4.46 (7.1%) in r²SCAN+rVV10, 5.67 (9.1%) in optB88-vdW and 4.88 (7.8%) in RPBE. So rev-vdW-DF2 missed our pass mark (the same).", "Against 15 barriers of small molecules on Ru, Rh, Ir and NiAl, derived from measurements (three are those of functionals that match molecular beams, one of them RPBE), the mean absolute error was 0.41 eV (46% of the mean size) in rev-vdW-DF2, 0.50 (55%) in r²SCAN+rVV10, 0.35 (39%) in optB88-vdW and 0.16 (18%) in RPBE. On average rev-vdW-DF2 put the 7 from the gas 0.56 eV (77%) too low, the 5 splittings on the surface 0.29 eV (31%) too low and the 3 recombinations 0.28 eV (22%) too high. In rev-vdW-DF2, 29 differences between them of over 0.2 eV (0.87 on average) were 58% off, and 86% had the right sign. So rev-vdW-DF2 missed our pass mark (0.2 eV and 25%, with differences under 50% off and 85% right in sign). RPBE met it. Trends between faces are barely tested. No measured case had a halogen, a precursor or a large ligand, or was on Mo or a silicide.", "Against 9 binding energies of H, O and small molecules on Ru, Rh and Ir, derived from measurements, the mean absolute error was 0.33 eV (29% of the mean size) in rev-vdW-DF2, 0.49 (43%) in r²SCAN+rVV10, 0.33 (29%) in optB88-vdW and 0.29 (25%) in RPBE. In rev-vdW-DF2, all of them were too strong. RPBE's error is mostly that of NH₃ and two alkanes, which it binds too weakly or not at all. In rev-vdW-DF2, 7 differences between them of over 0.2 eV (0.61 on average) were 25% off, and 100% had the right sign. So rev-vdW-DF2 missed our pass mark (0.2 eV and 25%, with differences under 50% off and 85% right in sign). Trends between faces are barely tested. No measured case had a halogen, a precursor or a large ligand, or was on Mo or a compound."], "this_network": {"fragments": 58, "steps": {"with a saddle": 102, "with no saddle on their lowest proposed path": 3, "with an estimated top": 6, "dropped, since a fragment of theirs falls apart by itself": 6, "left out for want of a value": 1}, "layers": 14, "left_out": ["Mo(OH)Cl4* + H* → MoCl4* + H2O*"]}, "how_steps_are_given": "Each functional's list is the reaction energy and the barrier (electronic, in eV), and log10 of the rate constant per second at 200, 300 and 400 °C. All are for the bare face, and count from reactants that lie apart, so crowding changes them. A rate is the constant times each reactant's coverage, and a landing's is for one site at its dose's pressure. The bonds and the prefactor are rev-vdW-DF2's, and the prefactor goes with the electronic barrier at 300 °C. The lists of fastest steps rank only scissions, chosen transfers and desorption, and not additions or most other reverse steps, which may be faster.", "cycle": {"simulation": "rev-vdW-DF2's at 400 °C", "outcome": "etching", "route": "A closed route for one unit of film, which doesn't run at any useful rate. It's pieced together from the commonest steps in any of that simulation's cycles, with a preference for taking up a co-reactant and for ordinary by-products.", "net": {"reaction": "MoOCl4(g) + 3 HCOOH(g) → Mo(s) + 3 CO2(g) + 4 HCl(g) + H2O(g)", "electronic energy, and free energy at 200, 300 and 400 °C with each gas at 1 bar, in eV": {"rev-vdW-DF2": [0.84, -1.94, -2.44, -2.94], "r²SCAN+rVV10": [0.9, -1.88, -2.38, -2.89], "optB88-vdW": [1.05, -1.73, -2.23, -2.73], "RPBE": [0.33, -2.46, -2.96, -3.46]}, "agreement": "The functionals agree on the sign at 300 °C, where they differ by up to 0.73 eV, or 29% of its mean size.", "by_other_methods": {"about": "Enthalpy at 298 K, partly from measurement. The gases and the solid's free atoms are in each method, in Gaussians, with rev-vdW-DF2's vibrations. The atoms condense by their elements' measured enthalpies of sublimation (CRC Handbook, 2000), and a compound forms from its elements in rev-vdW-DF2. It has no spin–orbit coupling, whose lowering of a heavy atom would put deposition further downhill. No rate or simulation uses it. Against the tabulated enthalpies of 12 reductions of gaseous halides and oxides by H₂, the mean absolute error was 0.46 eV (20% of the mean size) in ωB97M-V, 0.55 (23%) in ωB97M(2) and 0.35 (15%) in CCSD(T). So ωB97M-V missed our pass mark (0.5 eV and 15%). On the 26 reactions by which the slabs' methods were checked, the mean absolute error was 0.72 eV (21% of the mean size) in ωB97M-V, 0.85 (25%) in ωB97M(2) and 0.32 (9.4%) in CCSD(T). On the 3 that burn ligands, the mean absolute error was 1.68 eV (2.7% of the mean size) in ωB97M-V, 1.68 (2.7%) in ωB97M(2) and 0.32 (2.1%) in CCSD(T) (on the 1 that gave a value). No scored case had Rh or Ir.", "enthalpy_at_25_°C_eV": {"CCSD(T)": -1.29, "ωB97M-V": -1.5, "ωB97M(2)": -0.85}}}, "doses": [{"dose": "MoOCl4", "sum": "2/3 Mo(s) + MoOCl4(g) → 2/3 MoCl3* + MoOCl2*", "steps": [{"step": "MoOCl4(g) → MoOCl* + 3 Cl*", "note": "No minimum was found for MoOCl4*, whose pieces stand for it.", "rev-vdW-DF2": [-9.1, 0.0, 3.7, 3.7, 3.6], "r²SCAN+rVV10": [-10.07, 0.0, 3.7, 3.7, 3.6], "optB88-vdW": [-9.05, 0.0, 3.7, 3.7, 3.6], "RPBE": [-7.23, 0.0, 3.7, 3.7, 3.6]}, {"step": "MoOCl* + Cl* → MoOCl2*", "rev-vdW-DF2": [0.14, 0.41, 7.7, 8.5, 9.0], "r²SCAN+rVV10": [0.17, 0.49, 6.9, 7.8, 8.5], "optB88-vdW": [0.15, 0.43, 7.5, 8.3, 8.9], "RPBE": [0.1, 0.35, 8.4, 9.0, 9.5], "bonds_at_the_saddle": "Mo–Cl 2.92 Å", "log10_prefactor": 12.1}, {"step": "Mo(s) → Mo*", "times": "2/3", "reaction_energy_eV": {"rev-vdW-DF2": 0.21, "r²SCAN+rVV10": 0.24, "optB88-vdW": 0.19, "RPBE": 0.17}}, {"step": "Mo* + Cl* → MoCl*", "times": "2/3", "rev-vdW-DF2": [-0.15, 0.24, 9.7, 10.1, 10.4], "r²SCAN+rVV10": [-0.15, 0.26, 9.4, 9.9, 10.3], "optB88-vdW": [-0.14, 0.25, 9.5, 10.0, 10.3], "RPBE": [-0.24, 0.27, 9.3, 9.8, 10.2], "bonds_at_the_saddle": "Mo–Cl 3.20 Å", "log10_prefactor": 12.2}, {"step": "MoCl* + Cl* → MoCl2*", "times": "2/3", "rev-vdW-DF2": [0.03, 0.26, 9.4, 9.9, 10.3], "r²SCAN+rVV10": [0.07, 0.3, 9.0, 9.5, 9.9], "optB88-vdW": [0.03, 0.27, 9.3, 9.8, 10.2], "RPBE": [-0.03, 0.3, 9.0, 9.5, 9.9], "bonds_at_the_saddle": "Mo–Cl 3.09 Å", "log10_prefactor": 12.2}, {"step": "MoCl2* + Cl* → MoCl3*", "times": "2/3", "rev-vdW-DF2": [0.18, 0.43, 7.7, 8.5, 9.1], "r²SCAN+rVV10": [0.24, 0.51, 6.8, 7.8, 8.4], "optB88-vdW": [0.18, 0.4, 8.1, 8.8, 9.3], "RPBE": [0.14, 0.32, 8.9, 9.5, 9.9], "bonds_at_the_saddle": "Mo–Cl 3.53 Å", "log10_prefactor": 12.3}]}, {"dose": "HCOOH", "sum": "2/3 MoCl3* + MoOCl2* + 3 HCOOH(g) → 5/3 Mo(s) + 3 CO2(g) + 4 HCl(g) + H2O(g)", "steps": [{"step": "MoCl3* → MoCl2* + Cl*", "times": "2/3", "rev-vdW-DF2": [-0.18, 0.25, 10.2, 10.7, 11.0], "r²SCAN+rVV10": [-0.24, 0.28, 9.9, 10.4, 10.7], "optB88-vdW": [-0.18, 0.21, 10.5, 10.9, 11.2], "RPBE": [-0.14, 0.18, 10.9, 11.3, 11.5], "bonds_at_the_saddle": "Mo–Cl 3.53 Å", "log10_prefactor": 12.8}, {"step": "MoOCl2* → MoOCl* + Cl*", "rev-vdW-DF2": [-0.14, 0.28, 9.8, 10.4, 10.7], "r²SCAN+rVV10": [-0.17, 0.32, 9.3, 9.9, 10.4], "optB88-vdW": [-0.15, 0.28, 9.8, 10.3, 10.7], "RPBE": [-0.1, 0.25, 10.1, 10.6, 10.9], "bonds_at_the_saddle": "Mo–Cl 2.92 Å", "log10_prefactor": 12.8}, {"step": "HCOOH(g) → HCOOH*", "times": "3", "rev-vdW-DF2": [-1.72, 0.0, 5.1, 5.0, 5.0], "r²SCAN+rVV10": [-1.97, 0.0, 5.1, 5.0, 5.0], "optB88-vdW": [-1.77, 0.0, 5.1, 5.0, 5.0], "RPBE": [-0.9, 0.0, 5.1, 5.0, 5.0]}, {"step": "MoCl2* → MoCl* + Cl*", "times": "2/3", "rev-vdW-DF2": [-0.03, 0.23, 10.2, 10.7, 11.0], "r²SCAN+rVV10": [-0.07, 0.24, 10.1, 10.6, 10.9], "optB88-vdW": [-0.03, 0.24, 10.2, 10.6, 10.9], "RPBE": [0.03, 0.34, 9.1, 9.7, 10.2], "bonds_at_the_saddle": "Mo–Cl 3.09 Å", "log10_prefactor": 12.7}, {"step": "MoOCl* → MoO* + Cl*", "rev-vdW-DF2": [0.07, 0.33, 9.3, 10.0, 10.4], "r²SCAN+rVV10": [0.07, 0.37, 8.9, 9.6, 10.1], "optB88-vdW": [0.07, 0.34, 9.3, 9.9, 10.3], "RPBE": [-0.01, 0.3, 9.7, 10.2, 10.6], "bonds_at_the_saddle": "Mo–Cl 3.17 Å", "log10_prefactor": 12.8}, {"step": "HCOOH* → COOH* + H*", "rev-vdW-DF2": [-0.33, 0.38, 9.8, 10.3, 10.7], "r²SCAN+rVV10": [-0.42, 0.37, 9.9, 10.4, 10.7], "optB88-vdW": [-0.3, 0.45, 9.0, 9.7, 10.2], "RPBE": [-0.36, 0.4, 9.5, 10.1, 10.5], "bonds_at_the_saddle": "C–H 1.31 Å", "log10_prefactor": 13.6}, {"step": "COOH* → CO2* + H*", "rev-vdW-DF2": [-1.06, 0.46, 9.7, 10.3, 10.7], "r²SCAN+rVV10": [-1.12, 0.52, 9.1, 9.8, 10.2], "optB88-vdW": [-1.09, 0.53, 9.0, 9.7, 10.2], "RPBE": [-1.08, 0.55, 8.8, 9.5, 10.0], "bonds_at_the_saddle": "O–H 1.24 Å", "log10_prefactor": 14.3}, {"step": "MoCl* → Mo* + Cl*", "times": "2/3", "rev-vdW-DF2": [0.15, 0.39, 8.5, 9.2, 9.7], "r²SCAN+rVV10": [0.15, 0.41, 8.2, 9.0, 9.5], "optB88-vdW": [0.14, 0.39, 8.5, 9.2, 9.7], "RPBE": [0.24, 0.52, 7.1, 8.1, 8.7], "bonds_at_the_saddle": "Mo–Cl 3.20 Å", "log10_prefactor": 12.6}, {"step": "MoO* → Mo(s) + O*, as at a kink, with no saddle by assumption", "reaction_energy_eV": {"rev-vdW-DF2": -0.01, "r²SCAN+rVV10": -0.02, "optB88-vdW": 0.01, "RPBE": 0.3}}, {"step": "Mo* → Mo(s)", "times": "2/3", "reaction_energy_eV": {"rev-vdW-DF2": -0.21, "r²SCAN+rVV10": -0.24, "optB88-vdW": -0.19, "RPBE": -0.17}}, {"step": "HCOOH* + O* → HCOO* + OH*", "times": "2", "rev-vdW-DF2": [-0.44, 0.01, 13.0, 12.9, 12.8], "r²SCAN+rVV10": [-0.55, 0.03, 12.8, 12.7, 12.6], "optB88-vdW": [-0.5, 0.02, 12.9, 12.8, 12.7], "RPBE": [-0.68, 0.0, 13.0, 13.1, 13.1], "bonds_at_the_saddle": "O–H 1.13 Å, H–O 1.36 Å", "log10_prefactor": 13.0}, {"step": "HCOO* → CO2* + H*", "times": "2", "note": "Its top isn't a converged saddle, but is held where a learned potential's was.", "rev-vdW-DF2": [-0.33, 0.38, 8.9, 9.5, 9.9], "r²SCAN+rVV10": [-0.36, 0.49, 7.8, 8.6, 9.1], "optB88-vdW": [-0.29, 0.43, 8.4, 9.1, 9.5], "RPBE": [-0.36, 0.42, 8.5, 9.2, 9.6], "log10_prefactor": 12.9}, {"step": "CO2* → CO2(g)", "times": "3", "rev-vdW-DF2": [2.0, 2.0, -4.9, -1.3, 1.3], "r²SCAN+rVV10": [2.23, 2.23, -7.4, -3.3, -0.4], "optB88-vdW": [2.03, 2.03, -5.2, -1.5, 1.1], "RPBE": [1.29, 1.29, 2.6, 5.0, 6.6], "log10_prefactor": 16.4}, {"step": "2 OH* → H2O* + O*", "rev-vdW-DF2": [0.44, 0.44, 8.8, 9.7, 10.4], "r²SCAN+rVV10": [0.56, 0.56, 7.6, 8.7, 9.5], "optB88-vdW": [0.51, 0.51, 8.1, 9.1, 9.9], "RPBE": [0.54, 0.54, 7.8, 8.9, 9.7], "bonds_at_the_saddle": "O–H 1.13 Å, H–O 1.32 Å", "log10_prefactor": 13.6}, {"step": "H2O* → H2O(g)", "rev-vdW-DF2": [0.77, 0.77, 7.4, 8.6, 9.5], "r²SCAN+rVV10": [0.89, 0.89, 6.1, 7.6, 8.6], "optB88-vdW": [0.77, 0.77, 7.4, 8.7, 9.5], "RPBE": [0.41, 0.41, 11.2, 11.8, 12.2], "log10_prefactor": 15.4}, {"step": "Cl* + H* → HCl(g)", "times": "4", "note": "No minimum was found for HCl*, whose pieces stand for it.", "rev-vdW-DF2": [2.69, 2.69, -13.6, -8.6, -5.2], "r²SCAN+rVV10": [3.01, 3.01, -17.0, -11.4, -7.6], "optB88-vdW": [2.73, 2.73, -14.0, -9.0, -5.5], "RPBE": [2.17, 2.17, -8.0, -4.0, -1.3], "log10_prefactor": 15.0}]}]}, "competing_reactions": {"fastest_steps_of_each_reactant_and_ligand": {"HCOOH*": [{"step": "HCOOH* + O* → HCOO* + OH*", "values": "as above"}, {"step": "HCOOH* → HCO* + OH*", "rev-vdW-DF2": [-0.77, 0.11, 12.4, 12.5, 12.6], "r²SCAN+rVV10": [-0.86, 0.14, 12.1, 12.3, 12.4], "optB88-vdW": [-0.74, 0.08, 12.7, 12.8, 12.9], "RPBE": [-0.73, 0.08, 12.7, 12.8, 12.9], "bonds_at_the_saddle": "C–O 1.86 Å", "log10_prefactor": 13.5}, {"step": "HCOOH* → COOH* + H*", "values": "as above"}, {"step": "HCOOH* → HCOOH(g)", "rev-vdW-DF2": [1.72, 1.72, -1.0, 2.1, 4.3], "r²SCAN+rVV10": [1.97, 1.97, -3.7, -0.1, 2.4], "optB88-vdW": [1.77, 1.77, -1.5, 1.7, 3.9], "RPBE": [0.9, 0.9, 7.7, 9.3, 10.4], "log10_prefactor": 17.3}]}, "the_precursor_alone": {"about": "One dose and purge of the precursor on the clean face at 400 °C, in rev-vdW-DF2's simulation.", "gases_given_off_less_taken_up_per_nm2": {"MoOCl4(g)": -40, "MoCl4(g)": 26, "MoO2Cl2(g)": 18, "MoOCl3(g)": 3.3, "Cl2(g)": 0.011}, "left_on_each_nm2": {"Cl*": 2.2, "MoCl3*": 2.2, "Mo*": 0.97}, "doubt": "For its gases to leave at 400 °C, the model's crowding has to weaken their binding: MoCl4's by at least 3.0 eV, MoO2Cl2's by at least 3.5 eV and MoOCl3's by at least 4.7 eV. On a real face they may stay, or react in another way.", "one_of_its_routes": "1/4 Mo(s) + MoOCl4(g) → 3/4 MoCl4(g) + 1/2 MoO2Cl2(g)", "steps": [{"step": "MoOCl4(g) → MoOCl* + 3 Cl*", "values": "as above"}, {"step": "MoOCl* + Cl* → MoOCl2*", "values": "as above"}, {"step": "MoOCl2* → MoCl2* + O*", "times": "1/2", "rev-vdW-DF2": [0.01, 0.66, 6.3, 7.6, 8.4], "r²SCAN+rVV10": [0.04, 0.78, 5.0, 6.5, 7.5], "optB88-vdW": [0.02, 0.62, 6.8, 8.0, 8.8], "RPBE": [0.08, 0.35, 9.6, 10.3, 10.7], "bonds_at_the_saddle": "Mo–O 3.52 Å", "log10_prefactor": 13.4}, {"step": "MoOCl2* + O* → MoO2Cl2*", "times": "1/2", "rev-vdW-DF2": [0.16, 0.72, 5.1, 6.4, 7.3], "r²SCAN+rVV10": [0.16, 0.8, 4.3, 5.7, 6.8], "optB88-vdW": [0.18, 0.69, 5.4, 6.7, 7.6], "RPBE": [0.22, 0.6, 6.4, 7.5, 8.3], "bonds_at_the_saddle": "Mo–O 2.74 Å", "log10_prefactor": 12.8}, {"step": "MoO2Cl2* → MoO2Cl2(g)", "times": "1/2", "rev-vdW-DF2": [6.17, 6.17, -46.4, -35.1, -27.2], "r²SCAN+rVV10": [6.83, 6.83, -53.4, -40.9, -32.1], "optB88-vdW": [6.05, 6.05, -45.2, -34.1, -26.3], "RPBE": [4.25, 4.25, -26.0, -18.3, -12.8], "log10_prefactor": 19.1}, {"step": "MoCl2* + 2 Cl* → MoCl4*, with no saddle by assumption", "times": "3/4", "note": "Many starts of MoCl4* fell apart as they relaxed on the learned potential PET-MAD, so the simulation lets it split and rejoin with no saddle, beside any path that has one. DFT didn't test that.", "reaction_energy_eV": {"rev-vdW-DF2": 2.3, "r²SCAN+rVV10": 2.51, "optB88-vdW": 2.18, "RPBE": 2.43}}, {"step": "MoCl4* → MoCl4(g)", "times": "3/4", "rev-vdW-DF2": [5.66, 5.66, -41.3, -31.0, -23.8], "r²SCAN+rVV10": [5.83, 5.83, -43.1, -32.5, -25.1], "optB88-vdW": [5.66, 5.66, -41.3, -31.0, -23.8], "RPBE": [3.8, 3.8, -21.5, -14.7, -9.9], "log10_prefactor": 18.7}, {"step": "Mo(s) → Mo*", "times": "1/4", "values": "as above"}, {"step": "Mo* + Cl* → MoCl*", "times": "1/4", "values": "as above"}, {"step": "MoCl* + Cl* → MoCl2*", "times": "1/4", "values": "as above"}]}, "by_thermodynamics": {"about": "Each reactant's most favourable overall reaction by itself or with the film, whatever its rate, among the calculated solids and this network's gases, by rev-vdW-DF2's free energy at 300 °C.", "MoOCl4": {"reaction": "3/2 Mo(s) + MoOCl4(g) → 2 MoCl2(s) + 1/2 MoO2(s)", "electronic energy, and free energy at 200, 300 and 400 °C with each gas at 1 bar, in eV": {"rev-vdW-DF2": [-2.94, -1.76, -1.53, -1.3], "r²SCAN+rVV10": [-3.42, -2.24, -2.01, -1.78], "optB88-vdW": [-3.24, -2.06, -1.83, -1.6], "RPBE": [-1.34, -0.16, 0.08, 0.31]}, "agreement": "The functionals disagree on the sign at 300 °C, where they differ by up to 2.09 eV, or 153% of its mean size."}, "HCOOH": {"reaction": "3 Mo(s) + HCOOH(g) → Mo2C(s) + MoO2(s) + H2(g)", "electronic energy, and free energy at 200, 300 and 400 °C with each gas at 1 bar, in eV": {"rev-vdW-DF2": [-2.92, -2.76, -2.68, -2.61], "r²SCAN+rVV10": [-3.05, -2.89, -2.81, -2.74], "optB88-vdW": [-3.18, -3.03, -2.95, -2.87], "RPBE": [-1.71, -1.56, -1.48, -1.4]}, "agreement": "The functionals agree on the sign at 300 °C, where they differ by up to 1.47 eV, or 59% of its mean size."}}, "decomposition_in_the_gas": {"method": "Single points in Gaussian bases in our DFT code, on PBE0-D3(BJ) structures, for the single steps that a search with the learned potential OrbMol-v2 found likeliest. Saddles have transition-state theory's rates, and bonds that break without one a ceiling, from rejoining at every collision. The rates are for 10 Pa of the vapour in 100 Pa of N2, and are forward ones alone, so less is lost where the products rejoin. Surfaces, chains and routes of several steps aren't counted, and can be far faster. Against 5 measured rates of silanes' and aluminium alkyls' eliminations at high pressure, the rates were off by a mean factor of 18.1 in ωB97M-V, 19.8 in PBE0-D3(BJ) and 86.0 in r²SCAN-D4. As free-energy barriers, in ωB97M-V, 8 differences between them of over 0.2 eV (0.68 on average) were 29% off, and 100% had the right sign. So ωB97M-V missed our pass mark (tenfold, with differences under 50% off and 85% right in sign). No transition metal's rate was checked, nor the slowing at low pressure. These rates aren't in the simulation.", "MoOCl4": {"fastest_at_400_°C": "MoOCl4 → MoOCl3 + Cl", "log10 of a ceiling on the calculated channels' forward rate per second at 200, 300 and 400 °C": {"ωB97M-V": [-3.8, -0.9, 1.0], "PBE0-D3(BJ)": [-5.6, -2.3, -0.1], "r²SCAN-D4": [-8.2, -4.3, -1.8], "ωB97M(2)": [-5.7, -2.4, -0.2], "CCSD(T)": [-4.7, -1.6, 0.4]}}, "HCOOH": {"fastest_at_400_°C": "HCOOH → H2O + CO", "log10 of the calculated channels' forward rate per second at 200, 300 and 400 °C": {"ωB97M-V": [-18.4, -13.1, -9.4], "PBE0-D3(BJ)": [-18.0, -12.8, -9.1], "r²SCAN-D4": [-16.7, -11.7, -8.2], "ωB97M(2)": [-18.3, -13.0, -9.3], "CCSD(T)": [-18.4, -13.1, -9.3]}}}}, "simulated_growth": {"about": "Simulated every 25 °C. Growth is the metal's atoms a nm² in the last cycle, and counts from 0.15. It's unlimited, as in chemical vapour deposition, if it's over 30 or if a dose of the precursor by itself still deposits over a quarter as much after 200 to 1,900 s of it, on the shared steps, which lack any traps or routes that this cycle's add. That deposit may then still be changing, by tenfold or more. What one reactant deposits otherwise is named at about that share, and etching is a net loss of the metal. Such rates assume an endless supply of gas. Self-limited growth needn't be saturated, since the cycle may clear the residues that stop a reactant by itself. A window is where growth is self-limited, the metal's share of the deposit is within 9 at.% of the film's, the precursor doesn't go on depositing with its residues, and no foreign solid is named. One is named only if it's favoured at the end of every dose (in unlimited growth, of the precursor's), among the elements and the incomplete set of compounds, nearly all binary, that were calculated. The face also has to hold over one atom a nm² of each of its foreign elements, even if only in whole ligands, so a solid may be favoured within a window too. Of several, the one that gains most for each of its atoms is named, though another may be more stable. Where the cycles swing, and no solid passes that test in all of them, one that passes it in over half of them is named. All four functionals put every checked deposition from a halide, a carbonyl or RuO4 too far uphill, by about half of its enthalpy's mean size, so a lack of growth, or etching, may be false even where they agree.", "doubt": "MoO3 leaves as fast as its vapour pressure in the model allows at 625 to 650 °C in rev-vdW-DF2. That rate is an upper bound, and the pressure can be several powers of ten off, so any etching, onset or end of growth there is unsure. In rev-vdW-DF2 at 325 to 650 °C the cycles leave over 1.5 units of adsorbed oxide on each nm². Its crowding is from DFT's layers, which from 5 or 6 units a nm² are two storeys of linked oxide, so a real face may go on oxidising. Those curves are unsure among O*, and any oxyhalides keep their footprints. Near or below the simulated amounts of Cl*, DFT's layers rebuild the face or react, so their saturation is unsure, and a real face may go on reacting.", "rev-vdW-DF2": {"outcomes": {"50 to 275 °C": "no growth of Mo, with solid MoCl2 favoured", "300 to 650 °C": "etching"}, "°C": [100, 150, 200, 250, 300, 350, 400], "Mo in a cycle": [0, 0, 0, 0, -3.5, -4.2, -12], "Mo from the precursor alone": [0, 0, 0, 0, -0.023, -2.9, -9.8], "at_275_°C_where_the_cycles_give_no_growth": {"left_on_each_nm2": {"Cl*": 10, "Mo*": 0.43}}}, "r²SCAN+rVV10": {"outcomes": {"50 to 175 °C": "no growth of Mo, with solid MoCl2 favoured", "200 °C": "no growth of Mo, with solid MoO2 favoured", "225 °C": "etching", "250 to 275 °C": "no growth of Mo, with solid MoCl2 favoured", "300 to 500 °C": "etching", "525 to 600 °C": "etching, with solid MoO2 favoured", "625 to 650 °C": "etching"}, "°C": [100, 150, 200, 250, 300, 350, 400], "Mo in a cycle": [0, 0, 0, 0, -3.4, -3.6, -5.8], "Mo from the precursor alone": [0, 0, 0, 0, 0, -0.024, -3.1], "where_the_layer_swings_from_cycle_to_cycle_so_that_the_last_ones'_mean_is_given": "200 and 325 °C", "at_275_°C_where_the_cycles_give_no_growth": {"left_on_each_nm2": {"Cl*": 9.8, "Mo*": 0.22}}}, "optB88-vdW": {"outcomes": {"50 to 275 °C": "no growth of Mo, with solid MoCl2 favoured", "300 to 550 °C": "etching", "575 to 650 °C": "no growth of Mo, with solid MoO2 favoured"}, "°C": [100, 150, 200, 250, 300, 350, 400], "Mo in a cycle": [0, 0, 0, -0.016, -3.9, -6.7, -33], "Mo from the precursor alone": [0, 0, 0, 0, -0.074, -2.9, -28], "at_275_°C_where_the_cycles_give_no_growth": {"left_on_each_nm2": {"Cl*": 9.6, "Mo*": 0.57}}}, "RPBE": {"outcomes": {"50 to 100 °C": "no growth of Mo, with solid MoCl2 favoured", "125 °C": "no growth of Mo", "150 to 650 °C": "etching"}, "°C": [100, 150, 200, 250, 300, 350, 400], "Mo in a cycle": [0, -3.0, -3.4, -8.4, -97, -990, -5100], "Mo from the precursor alone": [0, -0.11, -2.3, -7.5, -95, -990, -5100], "at_125_°C_where_the_cycles_give_no_growth": {"left_on_each_nm2": {"Cl*": 7.2, "Mo*": 0.25, "MoCl3*": 0.11}}}, "rev-vdW-DF2, if every adsorbate crowds every other": {"50 to 275 °C": "no growth of Mo, with solid MoCl2 favoured", "300 °C": "etching, with solid MoCl2 favoured", "325 to 350 °C": "etching, with solid MoC favoured", "375 to 650 °C": "etching"}, "rev-vdW-DF2, if a metal atom can join or leave the film with one halogen, as at a kink": {"50 to 175 °C": "no growth of Mo, with solid MoCl2 favoured", "200 °C": "etching, with solid MoCl2 favoured", "225 to 650 °C": "etching"}}, "one_simulated_cycle": {"about": "Cycle 3 of rev-vdW-DF2's simulation at 400 °C, on each nm². Only the largest amounts are given.", "doses": [{"dose": "MoOCl4", "gases_given_off_less_taken_up": {"MoOCl4(g)": -43, "MoO2Cl2(g)": 26, "MoCl4(g)": 25, "MoOCl3(g)": 3.3, "Cl2(g)": 0.011}, "left_after_its_purge": {"Cl*": 2.2, "MoCl3*": 2.2, "Mo*": 0.97}}, {"dose": "HCOOH", "gases_given_off_less_taken_up": {"HCOOH(g)": -98, "H2(g)": 93, "CO2(g)": 84, "CO(g)": 13, "HCl(g)": 8.8, "H2O(g)": 0.06, "MoO2Cl2(g)": 0.016}, "left_after_its_purge": {"O*": 4.2, "MoO2*": 2.2, "MoO3*": 1.5, "Mo*": 0.97}}]}, "simulated_window_up_to_400_°C": {"rev-vdW-DF2": "none", "r²SCAN+rVV10": "none", "optB88-vdW": "none", "RPBE": "none", "agreement": "No functional has one.", "rev-vdW-DF2, if every adsorbate crowds every other": "none", "rev-vdW-DF2, if the steps whose tops weren't found have no barrier": "none", "rev-vdW-DF2, if a metal atom can join or leave the film with one halogen, as at a kink": "none"}}